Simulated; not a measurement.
{"formula": "Sc3CSb", "space_group": "Pm-3m", "property": "electric field gradients and quadrupole couplings", "method": {"name": "r²SCAN", "program": "dft", "known_error": "In our tests on 74 crystals, 83 quadrupole couplings of various elements lay typically 10% from the measured ones, and within 25% four times in five, though small ones can be far off."}, "notes": ["The gradients are for atoms at rest. Vzz is the tensor's principal value of largest size. A coupling is the size of eQVzz/h, for the isotope's tabulated quadrupole moment Q (Stone, IAEA, INDC(NDS)-0833, 2021).", "Spin–orbit coupling is left out, which can move the gradients at and beside Sb. In our tests it moved some heavy elements' by next to nothing, and Bi's in Bi₂Se₃ by over half."], "structure": {"cell": {"a": 4.513}, "sites": [["Sc", "3c", 0, 0.5, 0.5], ["C", "1b", 0.5, 0.5, 0.5], ["Sb", "1a", 0, 0, 0]], "relaxed_in": "r²SCAN", "starting_structure": "a calculated one, made by putting other elements into a structure from the Materials Project or the Crystallography Open Database and relaxing it with the learned potential PET-OMat"}, "values": {"sites": {"Sc": {"Vzz_1e21_V_per_m2": -12.0, "asymmetry": 0.0, "Vzz_axis": "along ⟨100⟩ (towards a neighbouring C)", "isotope": "45Sc", "quadrupole_coupling_size_MHz": 63.7, "highest_NQR_line_MHz": 13.7}, "C": {"Vzz_1e21_V_per_m2": 0.0}, "Sb": {"Vzz_1e21_V_per_m2": 0.0}}}, "ground_state": {"method": "r²SCAN", "program": "dft", "energy_above_hull_meV_per_atom": 0, "magnetic_order": "none"}, "notes_on_the_results": {"notes": ["Among the atoms of Sc, Vzz lies along 3 different directions."]}, "run_times": {"this_property": ["r²SCAN single point with electric field gradients, 2 runs (5 atoms): 4 s (2,048 k-points) and 12 s (4,394 k-points) on 4 vCPUs (AMD EPYC)."]}}